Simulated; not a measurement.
{"formula": "Fe2Ni8Ir", "space_group": "C2/m", "property": "magnetic moments under pressure", "method": {"name": "r²SCAN, from cells of slightly less and more volume with the shape and atoms relaxed, at 0 K", "program": "dft", "known_error": "In our tests of r²SCAN on three strongly magnetic metals, the net moment's fall with pressure was within 12% of the measured one in two of them, but three times too small in YFe₂, and in 29 crystals whose d ln m/d ln V was 1 or more, another meta-GGA found no magnetic order in half, and typically differed by a factor of two in the rest."}, "notes": ["The values leave out spin–orbit coupling.", "The remaining notes are on the crystal's structure and ground state.", "r²SCAN puts the magnetic metals Cr, Fe and Co too low in energy beside many of their compounds, so one that has been made can seem unstable, most of all where that element is among its competing phases.", "r²SCAN can give a metal moments that are too large, or that the real one lacks, and can choose the wrong order."], "values": {"log_moment_slope_with_log_volume": 0.6, "hydrostatic_bulk_modulus_GPa": 220}, "structure": {"cell": {"a": 12.779, "b": 3.55, "c": 5.622, "beta": 105.31}, "sites": [["Fe", "4i", 0.3595, 0, 0.8121], ["Ni", "4i", 0.0914, 0, 0.4588], ["Ni", "4i", 0.1835, 0, 0.905], ["Ni", "4i", 0.2728, 0, 0.3657], ["Ni", "4i", 0.4529, 0, 0.2777], ["Ir", "2a", 0, 0, 0]], "relaxed_in": "r²SCAN", "starting_structure": "a calculated one from the Alexandria database"}, "ground_state": {"method": "r²SCAN", "program": "dft", "energy_above_hull_meV_per_atom": 35, "magnetic_order": "ferromagnetic"}, "notes_on_the_results": {"notes": ["With 2% less and more volume (steps of 0.02 in ln V), and the shape and atoms relaxed, in the same magnetic order, the pressure changes by +4.62 and −4.19 GPa, which is a bulk modulus of 220 GPa. Each 1% of volume changes a by 0.33%, b by 0.34% and c by 0.34%, and the angles too.", "The integral of the spin density's size, which is 1.32 μB per atom, changes by −1.21% when squeezed and by +1.18% when stretched, so d ln m/d ln V is 0.60. The net moment changes by −0.119 and +0.114 μB per formula unit."]}, "run_times": {"this_property": ["r²SCAN relaxation in a fixed cell, 9 runs (11 atoms, 800 k-points, spin-polarised): from 40 s (2 steps) to 3.2 min (3 steps) on 16 vCPUs, summing to 14 min."]}}